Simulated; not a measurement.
{"formula": "TiMnPd6", "space_group": "P4/mmm", "property": "surface energy and work function", "of": {"face": "(1 1 2)", "termination": "TiMnPd6, with TiMnPd6 at 2.25 Å beneath it as cut"}, "method": {"name": "r²SCAN on a slab", "program": "dft", "known_error": "In our r²SCAN tests on four faces of Fe and Ni, work functions were 0.25 to 1.0 eV too low, and Fe's mean surface energy matched measurement; other magnets' are untested."}, "notes": ["The slab was started in the crystal's magnetic order, and no other was tried at the face.", "The surface stress is rough: in our test on one face of a metal, it went from 0.8 to 1.9 N/m with the mesh and the thickness.", "The moments are sizes, for each element's outermost atoms, however deep those lie. Each is within a sphere whose radius is about 0.4 of its atom's shortest bond, so a change in that bond at the face changes the value by that alone.", "The slab is bare and stoichiometric. A learned potential (PET-OMat) chose its cut and starting positions, from which r²SCAN relaxed it. A reconstruction may have been missed, and no other thickness was tried.", "The remaining notes are on the crystal's structure and ground state.", "r²SCAN can give a metal moments that are too large, or that the real one lacks, and can choose the wrong order."], "caution": "The crystal's structure or ground state is in some doubt; see the notes after the results.", "values": {"surface_energy_J_per_m2": 1.68, "work_function_eV": 4.71, "tensile_surface_stress_averaged_over_directions_N_per_m": 1.3, "outer_atoms_move_out_from_slab_middle_A": {"Pd": 0.0, "Ti": -0.24, "Mn": -0.07}, "moment_within_spheres_of_topmost_atoms_μB": {"Mn": 4.32}, "their_moment_within_spheres_in_the_crystal_μB": {"Mn": 4.22}}, "structure": {"cell": {"a": 3.895, "c": 7.819}, "sites": [["Ti", "1a", 0, 0, 0], ["Mn", "1b", 0, 0, 0.5], ["Pd", "1c", 0.5, 0.5, 0], ["Pd", "1d", 0.5, 0.5, 0.5], ["Pd", "4i", 0, 0.5, 0.2451]], "relaxed_in": "r²SCAN", "starting_structure": "a calculated one from the Alexandria database", "slab": {"atoms": 80, "thickness_A": 11.3, "surface_cell": {"a": 5.51, "b": 19.13, "gamma": 90.0}}}, "ground_state": {"method": "r²SCAN", "program": "dft", "energy_above_hull_meV_per_atom": 0, "magnetic_order": "antiferromagnetic", "kind_of_order_is_decided_in_this_method": false}, "notes_on_the_results": {"notes": ["The cut breaks 22.8 Pd–Pd (2.73 to 2.79 Å), 11.4 Mn–Pd (2.75 to 2.79 Å) and 11.4 Ti–Pd (2.73 to 2.75 Å) bonds per nm², for the two new faces together.", "The remaining notes are on the crystal's structure and ground state.", "The magnetic order is undecided, since the lowest states are too close to rank with confidence."]}, "run_times": {"this_property": ["The learned potential PET-OMat, first guess at the structure, which DFT may not use (16 atoms): 7 s on 4 vCPUs (AMD EPYC).", "The learned potential PET-OMat, screening and relaxations of candidate slabs, 3 runs (at most 96 atoms): from 31 s (1 face) to 1.7 min (11 faces) on 16 vCPUs (AMD EPYC), summing to 2.8 min.", "r²SCAN relaxation in a fixed cell, 3 runs (spin-polarised, cell with vacuum): from 71 s (16 atoms, 100 k-points, 4 steps) to 10 min (80 atoms, 14 k-points, 4 steps) on 16 vCPUs (Intel Xeon), summing to 15 min.", "r²SCAN single point, 6 runs (spin-polarised): from 46 s (16 atoms, 980 k-points) to 8.6 min (80 atoms, 30 k-points, cell with vacuum) on 16 vCPUs, summing to 23 min.", "Together these used 11 vCPU-hours.", "These runs were for 3 cuts of its faces together."]}}